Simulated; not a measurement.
{"formula": "SrCaAu4", "space_group": "P6/mmm", "property": "band gap", "method": {"name": "HSE06, without phonons or spin–orbit coupling", "program": "dft", "known_error": "In our tests HSE06 closed several narrow gaps, of up to 0.3 eV, and an optical one of 0.75 eV. A zero can also be false where the real crystal has a lower symmetry."}, "caution": "The crystal's structure or ground state is in some doubt; see the notes after the results.", "values": {"band_gap_eV": 0.0, "band_gap_with_spin_orbit_eV": null}, "structure": {"cell": {"a": 4.724, "c": 7.453}, "sites": [["Sr", "1a", 0, 0, 0], ["Ca", "1b", 0, 0, 0.5], ["Au", "4h", "1/3", "2/3", 0.2738]], "relaxed_in": "r²SCAN", "starting_structure": "a guess, made by putting other elements into another crystal's structure, and relaxing or resizing it with learned potentials"}, "ground_state": {"method": "r²SCAN", "program": "dft", "energy_above_hull_meV_per_atom": 5, "band_gap_eV": 0.0, "band_gap_with_spin_orbit_eV": 0.0, "magnetic_order": "none"}, "notes_on_the_results": {"notes": ["HSE06 with spin–orbit coupling wasn't run, since so plain a metal would have no gap with it either.", "The remaining notes are on the crystal's structure and ground state.", "Learned potentials relaxed some other structures of this formula and put them higher, and DFT didn't calculate them, so one may still be lower."]}, "run_times": {"this_property": ["HSE06 single point with band energies (6 atoms, 144 k-points, bands at 3 k-points): 26 s on 16 vCPUs (AMD EPYC)."]}}